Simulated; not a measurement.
{"step": "Si–O + H₂ → Si–H + H–O", "site": "one of the stack's own Si–O bonds", "place": "1.3 Å into the Si from interface 2, Si(001) under Si₄O₅N₂", "stack": "Si₄O₅N₂ on Si(001)", "model": "The clean cell has 236 atoms and is 11.5 × 11.5 Å in the plane. It repeats 18 Å of Si and 11 Å of amorphous Si₄O₅N₂, with no vacuum. In the plane the Si has r²SCAN's lattice constant (a = 5.444 Å). The film is one small, fully bonded network of about 2.4 g/cm³, which stands in for the glass. The channel's atoms with one, two and three bonds to O or N number 4, 4 and 1 at interface 1, and 4, 5 and 3 at interface 2. The cell is one of 48 networks that were annealed by switching bonds under a model of springs, with six H atoms on chosen sorts of site. The learned potential PET-MAD relaxed the lowest, and r²SCAN chose among eight for a low energy, a clean gap, a small field in the channel and a usual density. The cell was aged until 47 anneals and pushes with PET-MAD proposed nothing that r²SCAN put 0.01 eV lower. r²SCAN then relaxed its atoms and its period. A real interface has many local structures, and this is only one.", "method": "Plane-wave PAW DFT in our DFT code, with waves that fade out about a cutoff of 510 eV and end at 561, the one k-point (¼, ¼, ¼) and 0.01 eV of Gaussian smearing. A model of springs sketched routes for this step, with its possible partners and the sides from which they meet. A learned potential followed those, and proposed 2 routes. The meta-GGA r²SCAN took a single point at each one's top, and relaxed the ends of each, with all atoms free in a fixed lattice. It ran a climbing-image nudged elastic band of five inner images on 1 of them. The screened hybrid HSE06 then relaxed that route's ends and band again. The values in the double range-separated hybrid HISS are single points on HSE06's structures. The values in r²SCAN+rVV10 and the GGA RPBE are single points on r²SCAN's structures. The periodic images of each stage's fitted dipole are removed by this study's own model of layered dielectrics. Every functional's start, top and end were solved with a search for lower electronic states. This is one step at one site of one model, and another mechanism can be lower. The energies have no vibrations, tunnelling or temperature.", "known_errors": "Against 10 measured activation energies of H₂'s reaction with dangling bonds and of the H's loss, with zero-point terms, HSE06 was 0.35 eV off on average (16% of their size). That missed our marks, but beat predicting no change between like cases. The others' mean misses were: HISS 0.36 eV (17%), r²SCAN 0.39 eV (18%). At the Si and Ge of a channel, its barriers counted from H₂ in the gas were on average 0.33 eV too low (21%), and its energies to free an H atom 0.48 eV too high (18%). Some of the measured barriers count from H₂ dissolved in the oxide, which could move that first error by 0.1 eV (6%) either way. Those are all in Si, SiGe, SiC or SiO₂, and no other material's, passivant's or step's energy was checked. In 162 cases drawn at random, a wider search from another seed found a top over 0.1 eV lower in r²SCAN for 11, by up to 1.05 eV (65% of its barrier). In 124 cases, VASP's r²SCAN barrier on the same structures differed by 0.01 eV on average (0.9%).", "conventions": "The reaction energy is the end's less the start's. Each is this route's own local minimum, with the reactants or the products side by side, and their lowest form can lie well under it. Atoms keep their numbers in the clean stack, but for added ones and the site's own H, which follow those, and z runs across the layers. Each near atom is given in one periodic image, so a bond may cross the cell's edge. An IAO charge is an atom's charge in our DFT code's intrinsic atomic orbitals.", "bonds_in_HSE06": {"broken": ["Si14–O121", "H237–H238"], "formed": ["Si14–H237", "O121–H238"]}, "barrier_eV": {"HSE06": 1.19, "HISS": 1.33, "r²SCAN": 1.15, "r²SCAN+rVV10": 1.14, "RPBE": 1.08}, "reverse_barrier_eV": {"HSE06": 1.14, "HISS": 1.3, "r²SCAN": 1.09, "r²SCAN+rVV10": 1.09, "RPBE": 0.99}, "reaction_energy_eV": {"HSE06": 0.05, "HISS": 0.04, "r²SCAN": 0.06, "r²SCAN+rVV10": 0.04, "RPBE": 0.08}, "eV over the neutral site alone and H₂ in the gas": {"start": {"HSE06": 1.04, "HISS": 1.03, "r²SCAN": 1.04, "r²SCAN+rVV10": 0.94, "RPBE": 1.34}, "top": {"HSE06": 2.23, "HISS": 2.36, "r²SCAN": 2.19, "r²SCAN+rVV10": 2.08, "RPBE": 2.41}, "end": {"HSE06": 1.09, "HISS": 1.06, "r²SCAN": 1.1, "r²SCAN+rVV10": 0.99, "RPBE": 1.42}}, "agreement_of_the_functionals": {"spread_of_the_barrier": "0.25 eV, or 21% of HSE06's barrier", "all_give_the_reaction_energy_one_sign": true}, "paths": {"HSE06": {"distance_along_it_angstrom": [0.0, 0.54, 1.05, 1.54, 2.11, 2.68, 3.31], "uncorrected_energy_eV": [0.0, 0.08, 0.46, 1.19, 0.59, 0.18, 0.05], "lengths_angstrom": {"Si14–O121": [1.69, 1.7, 1.74, 1.91, 2.22, 2.57, 2.81], "Si14–H237": [2.42, 2.28, 1.96, 1.7, 1.54, 1.5, 1.48], "O121–H238": [2.05, 1.96, 1.69, 1.2, 0.98, 0.97, 0.97], "H237–H238": [0.75, 0.75, 0.77, 1.05, 1.57, 1.84, 2.03]}}, "r²SCAN": {"distance_along_it_angstrom": [0.0, 0.4, 1.07, 1.61, 2.2, 2.73, 3.34], "uncorrected_energy_eV": [0.0, 0.03, 0.42, 1.15, 0.55, 0.17, 0.06], "lengths_angstrom": {"Si14–O121": [1.69, 1.7, 1.75, 1.96, 2.32, 2.62, 2.83], "Si14–H237": [2.42, 2.36, 1.97, 1.69, 1.53, 1.49, 1.48], "O121–H238": [2.05, 2.0, 1.73, 1.21, 0.98, 0.98, 0.97], "H237–H238": [0.74, 0.74, 0.76, 1.04, 1.54, 1.84, 2.02]}}}, "hydrogen's_vibrations_in_r²SCAN": {"moving_atoms_with_all_others_held": ["H237", "H238"], "harmonic_modes_per_cm": {"start": [359, 459, 550, 697, 757, 4298], "top": ["1235i", 604, 1116, 1266, 1679, 1752], "end": [666, 729, 859, 989, 2170, 3453], "H₂ in the gas": [4437]}, "zero_point_energy_to_add_eV": {"barrier": {"H": -0.044, "D": -0.031}, "top_over_H₂_in_the_gas": {"H": 0.12, "D": 0.09}, "reverse_barrier": {"H": -0.152, "D": -0.107}, "reaction_energy": {"H": 0.108, "D": 0.077}}}, "rates": {"about": "Estimates as (kT/h) exp(−barrier/kT), with any zero-point term above, and with no entropy or tunnelling. They are for atoms that already lie as at that end, so the supply of a reactant isn't in them. A barrier under 0.15 eV has none, nor has a path with no top between its ends, or an end that is held or that lies over a dip. The isotope ratio is from the harmonic partition functions of the modes above. An error of 0.1 eV is a factor of 18 at 125 °C, and of 6 at 400 °C.", "forward at 125 °C": {"log10_per_second": {"HSE06": -1.6, "HISS": -3.4, "r²SCAN": -1.1, "r²SCAN+rVV10": -1.0, "RPBE": -0.2}, "spread_in_decades": 3.2, "rate_over_that_with_D_for_every_moving_H": 2.3}, "forward at 400 °C": {"log10_per_second": {"HSE06": 4.6, "HISS": 3.5, "r²SCAN": 4.9, "r²SCAN+rVV10": 4.9, "RPBE": 5.4}, "spread_in_decades": 1.9, "rate_over_that_with_D_for_every_moving_H": 2.1}, "reverse at 125 °C": {"log10_per_second": {"HSE06": 0.4, "HISS": -1.6, "r²SCAN": 1.0, "r²SCAN+rVV10": 1.0, "RPBE": 2.3}, "spread_in_decades": 3.9, "rate_over_that_with_D_for_every_moving_H": 4.1}, "reverse at 400 °C": {"log10_per_second": {"HSE06": 5.7, "HISS": 4.6, "r²SCAN": 6.1, "r²SCAN+rVV10": 6.1, "RPBE": 6.9}, "spread_in_decades": 2.3, "rate_over_that_with_D_for_every_moving_H": 2.5}}, "electrons_in_HSE06": {"gap of Si, eV": 1.13, "start": {"iao_charges": {"H237": -0.04, "H238": 0.05, "Si14": 0.51, "O121": -0.9}}, "top": {"iao_charges": {"H237": -0.19, "H238": 0.29, "Si14": 0.42, "O121": -0.83}}, "end": {"iao_charges": {"H237": -0.1, "H238": 0.37, "Si14": 0.12, "O121": -0.83}}}, "ends_in_HSE06": {"start": [{"atom": "H237", "bonds_angstrom": {"H238": 0.745}}, {"atom": "H238", "bonds_angstrom": {"H237": 0.745}}, {"atom": "Si14", "bonds_angstrom": {"O121": 1.686, "Si6": 2.321, "Si23": 2.342, "Si26": 2.415}, "bond_angles_degrees": [84.0, 104.8, 105.3, 112.9, 119.2, 129.4]}, {"atom": "O121", "bonds_angstrom": {"Si3": 1.614, "Si14": 1.686}, "bond_angles_degrees": [119.5]}], "end": [{"atom": "H237", "bonds_angstrom": {"Si14": 1.477}}, {"atom": "H238", "bonds_angstrom": {"O121": 0.971}}, {"atom": "Si14", "bonds_angstrom": {"H237": 1.477, "Si26": 2.327, "Si6": 2.358, "Si23": 2.386}, "bond_angles_degrees": [90.9, 102.5, 104.0, 107.4, 126.9, 127.6]}, {"atom": "O121", "bonds_angstrom": {"H238": 0.971, "Si3": 1.62}, "bond_angles_degrees": [108.7]}]}, "near_atoms_in_HSE06_angstrom": {"start": {"H238": [0.93, -0.3, 0.0], "H237": [1.44, -0.35, 0.54], "O121": [-1.08, -0.02, 0.29], "Si14": [-0.63, -0.79, 1.73], "O221": [0.83, 0.56, -1.86], "Si3": [-1.54, 1.52, 0.32], "O120": [-0.49, 2.02, 1.47], "Si162": [2.17, 1.3, -1.3], "Si6": [-0.8, -2.73, 0.47], "O232": [-1.16, 2.35, -1.0], "O193": [2.07, -2.25, -0.87], "N130": [-0.36, -1.83, -2.43], "Si153": [0.26, -0.37, -3.08], "Si156": [0.62, -2.78, -1.32], "N142": [-2.26, -2.53, -0.51], "Si26": [1.33, -0.44, 3.09], "Si8": [3.46, 1.41, 0.63], "Si181": [-2.06, -2.22, -2.22], "Si17": [3.32, -0.53, 1.87], "Si23": [-2.44, -0.48, 3.18], "Si7": [3.3, -2.23, 0.21], "O217": [-0.88, 0.5, -3.88], "O228": [-2.99, -1.04, -2.85], "Si2": [-3.82, 1.59, 0.69], "Si11": [-4.26, -0.51, 1.66]}, "top, those over 0.1 Å from the start": {"H238": [0.0, 0.0, 0.0], "H237": [0.84, -0.21, 0.59], "O121": [-1.2, 0.02, 0.06], "Si14": [-0.41, -0.73, 1.63], "Si3": [-1.66, 1.58, 0.25], "O120": [-0.58, 1.98, 1.41], "O232": [-1.23, 2.44, -1.02], "O193": [2.0, -2.14, -0.82], "Si26": [1.39, -0.49, 3.18], "Si23": [-2.32, -0.45, 3.07]}, "end, those over 0.1 Å from the start": {"H238": [-0.68, 0.08, -0.87], "H237": [0.38, 0.12, 0.86], "O121": [-1.58, 0.14, -0.5], "Si14": [-0.28, -0.8, 1.81], "O221": [0.75, 0.5, -1.79], "Si3": [-1.8, 1.62, 0.11], "O120": [-0.76, 1.97, 1.33], "O232": [-1.28, 2.65, -1.01], "O193": [1.97, -2.06, -0.76], "Si26": [1.51, -0.61, 3.29], "Si23": [-2.27, -0.42, 3.06], "Si2": [-4.0, 1.65, 0.66]}}, "run_times": ["r²SCAN relaxation in our DFT code (236 atoms): 60 s on 16 vCPUs (AMD EPYC).", "r²SCAN single point with a search for lower states in our DFT code, 4 runs (236 to 238 atoms): 93 to 528 s each on 16 vCPUs (AMD EPYC, Intel Xeon).", "sketches of the reaction's routes from a model of springs: 4 s on 2 vCPUs (AMD EPYC).", "searches for saddles and their ends with a learned potential, and not DFT (238 atoms): 47 s on one shared H100.", "r²SCAN single point in our DFT code, 2 runs (238 atoms): 92 to 161 s each on 16 vCPUs (Intel Xeon).", "r²SCAN relaxation of a reaction's end in our DFT code, 4 runs (238 atoms): 102 to 231 s each on 16 vCPUs (Intel Xeon).", "r²SCAN elastic band in our DFT code (238 atoms): 654 s on 16 vCPUs (Intel Xeon).", "HSE06 relaxation in our DFT code (236 atoms): 245 s on 16 vCPUs (AMD EPYC).", "HSE06 single point with a search for lower states in our DFT code (236 atoms): 29 s on one H200.", "HSE06 relaxation of a reaction's end in our DFT code, 2 runs (238 atoms): 518 to 782 s each on 16 vCPUs (Intel Xeon).", "HSE06 elastic band in our DFT code (238 atoms): 3,551 s on 32 vCPUs (Intel Xeon).", "HSE06 single point with a search for lower states in our DFT code, 3 runs (238 atoms): 535 to 1,208 s each on 32 vCPUs (AMD EPYC, Intel Xeon).", "HISS single point with a search for lower states in our DFT code, 3 runs (238 atoms): 489 to 872 s each on 32 vCPUs (AMD EPYC, Intel Xeon).", "HISS single point with a search for lower states in our DFT code (236 atoms): 48 s on one H200.", "RPBE single point with a search for lower states in our DFT code, 4 runs (236 to 238 atoms): 73 to 279 s each on 16 vCPUs (AMD EPYC, Intel Xeon).", "r²SCAN+rVV10 single point with a search for lower states in our DFT code, 4 runs (236 to 238 atoms): 94 to 316 s each on 16 vCPUs (AMD EPYC, Intel Xeon).", "r²SCAN displacements of hydrogen in our DFT code, 3 runs (238 atoms): 225 to 265 s each on 16 vCPUs (AMD EPYC)."]}